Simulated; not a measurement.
{"formula": "Nb4AlC3", "space_group": "P6_3/mmc", "property": "phonon-limited electrical resistivity", "method": {"name": "Harmonic phonons and their coupling to the electrons by linear response in r²SCAN, without spin–orbit coupling, and then the Boltzmann equation, whose result our own script scales to the converged plasma energy", "program": "dft", "known_error": "In our tests it gave 0.35 to 1.6 times the measured resistivities of 37 compounds, and typically 0.85 times."}, "notes": ["The mesh of phonons stands for a supercell 13 Å wide. The electrons' smearing of 0.4 eV, with which the phonons were calculated, can hide a weak charge-density wave. For the sums over the Fermi surface, the phonons and their coupling were interpolated onto a much denser mesh.", "The resistivity that is given without an axis is the inverse of the conductivity's mean over directions, the mean free path is a mean too, and the plasma energy a root mean square.", "The wire is a square one along the best of three directions at right angles, whose walls scatter every electron diffusely. Wires in other directions may differ: in our two tests on cubic metals, they gave up to 7% more in NiAl, and about twice as much in ReO₃.", "In our tests on 20 superconductors, λ in r²SCAN was typically 1.5 times the value inferred from experiment."], "caution": "Some of these results are doubtful; see the notes after them.", "structure": {"cell": {"a": 3.142, "c": 24.278}, "sites": [["Nb", "4e", 0, 0, 0.157], ["Nb", "4f", "1/3", "2/3", 0.0551], ["Al", "2c", "1/3", "2/3", 0.25], ["C", "2a", 0, 0, 0], ["C", "4f", "1/3", "2/3", 0.6083]], "relaxed_in": "r²SCAN", "starting_structure": "a calculated one from the Materials Project"}, "values": {"resistivity_300K_microohm_cm": 42, "resistivity_by_axis_300K_microohm_cm": {"a": 34, "c": 84}, "resistivity_rise_300K_percent_per_K": 0.43, "resistivity_77K_microohm_cm": 4.0, "resistivity_of_8nm_wire_along_best_of_three_axes_300K_microohm_cm": 53, "current_weighted_mean_free_path_300K_nm": 5.6, "drude_lifetime_300K_fs": 12, "electronic_thermal_conductivity_by_wiedemann_franz_300K_W_per_m_K": 17, "plasma_energy_eV": 3.1, "plasma_energy_by_axis_eV": {"a": 3.4, "c": 2.1}, "root_mean_square_fermi_speed_1e6_m_per_s": 0.41, "states_of_both_spins_at_fermi_level_per_eV_per_atom": 0.28, "electron_phonon_coupling_lambda": 0.38, "transport_electron_phonon_coupling": 0.4, "phonon_energy_below_which_half_of_the_transport_coupling_lies_meV": 25, "phonon_energy_below_which_half_of_the_resistivity_at_77K_lies_meV": 21}, "measured": ["Measured: resistivity 44 μΩ cm (273 K).", "Measured: resistivity 120 μΩ cm (ceramic, in the basal plane, 298 K, highly oriented (textured) sample).", "Measured: resistivity 200 μΩ cm (ceramic, along c, 298 K, highly oriented (textured) sample).", "Measured: resistivity 44.4 μΩ cm (ceramic, 298 K, spark plasma sintered, under 6 wt% Nb2AlC and Al3Nb impurities).", "Measured: resistivity 75 μΩ cm (300 K)."], "ground_state": {"method": "r²SCAN", "program": "dft", "energy_above_hull_meV_per_atom": 10, "magnetic_order": "none"}, "notes_on_the_results": {"notes": ["In μΩ cm, the resistivity is 1207 times the transport coupling, λ_tr, over the square of the plasma energy in eV, times 0.85 for how fully 300 K excites the phonons, and times 0.98 for the rest: the current favours the states that scatter least, and the bands change within kT of the Fermi level. The rise with temperature and the value at 77 K are by Ziman's formula, which at 77 K lay 10 to 80% above the full Boltzmann equation in our tests.", "The mean free path isn't scaled to the converged plasma energy, and its convergence with the mesh for the Fermi surface wasn't checked. With an eighth of the points on the mesh for the Fermi surface, the resistivity comes out 4% lower, and changes by up to 4% along single directions, and the wire's differs by 2%. The full mesh's density of states is within 3% of the converged one. The phonons' own mesh wasn't refined. At q = (0, 0, 0.5) and q = (0.5, 0, 0.5) in the reciprocal axes of the cell that is given, where a distortion would double the primitive cell, the phonons are merely interpolated, so an instability there could be missed."]}, "run_times": {"this_property": ["r²SCAN single point, 2 runs (16 atoms): 7 s (64 k-points) and 21 s (512 k-points) on 4 vCPUs (AMD EPYC).", "r²SCAN relaxation (16 atoms, 288 k-points, 3 steps): 8 s on 16 vCPUs (AMD EPYC).", "r²SCAN DFPT electron–phonon coupling with its ground state, Boltzmann resistivity and Eliashberg equations (16 atoms, 432 k-points, 16-point q-mesh, 8,192-point fine k- and q-mesh): 6.4 h on 60 vCPUs (Intel Xeon).", "Together these used 382 vCPU-hours."]}}